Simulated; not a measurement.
{"formula": "TlGeCl2F", "space_group": "P2_1/m", "property": "refractive index and optical absorption", "method": {"name": "r²SCAN+rVV10 by independent particles, moved to HSE06's gap, without excitons, local fields, phonons or spin–orbit coupling", "program": "dft", "known_error": "In our tests on 54 crystals with direct gaps over 1.2 eV, it missed the refractive index measured below the gap by 3% on average, while Abbe numbers were about a quarter too high, and absorption near the edge was often only half the measured."}, "notes": ["If p, d or f levels of Tl form a band edge, spin–orbit coupling mixes them, which can shrink the spread between polarisations.", "The onsets share the error of HSE06's gap. In our tests on ten halides of Tl or Pb, HSE06 without spin–orbit coupling missed the measured gap by 0.3 eV on average, either way.", "In our tests on five halides of Tl or Pb, HSE06's gap with the coupling was 0.4 to 1.0 eV narrower than the measured one.", "Coordinates of k are in the reciprocal axes of the conventional cell.", "The remaining notes are on the crystal's structure and ground state.", "Without spin–orbit coupling, the gap in r²SCAN+rVV10 of a halide of Tl or Pb is typically about 10% too narrow.", "With spin–orbit coupling a gap in r²SCAN+rVV10 is usually too narrow, so it needn't be nearer the real one than the gap without."], "caution": "Some of these results are doubtful; see the notes after them.", "values": {"refractive_index_at_long_wavelengths": 1.91, "electronic_permittivity": 3.66, "refractive_index_at_589_nm": 1.97, "refractive_index_at_589_nm_by_polarisation": {"at 14° from a": 1.86, "along b": 2.01, "at 36° from c": 2.05}, "birefringence_at_long_wavelengths": 0.15, "birefringence_at_589_nm": 0.182, "abbe_number": 21, "onset_of_direct_absorption_at_1_per_μm_eV": 4.03, "onset_above_band_gap_eV": 0.01, "onset_of_direct_absorption_at_10_per_μm_eV": 4.68, "direct_absorption_at_589_nm_per_μm": 0, "efficiency_of_an_ideal_solar_cell_0.5_μm_thick_by_direct_absorption_percent": 0.0}, "structure": {"cell": {"a": 5.156, "b": 7.414, "c": 7.767, "beta": 112.08}, "sites": [["Tl", "2e", 0.1407, 0.25, 0.2996], ["Ge", "2e", 0.5051, 0.25, 0.9154], ["Cl", "4f", 0.3608, 0.0173, 0.6914], ["F", "2e", 0.1742, 0.25, 0.9463]], "relaxed_in": "r²SCAN+rVV10", "starting_structure": "a calculated one, made by putting other elements into a structure from the Materials Project or the Crystallography Open Database and relaxing it with the learned potential PET-OMat"}, "ground_state": {"method": "r²SCAN+rVV10", "program": "dft", "energy_above_hull_meV_per_atom": 65, "magnetic_order": "none"}, "notes_on_the_results": {"notes": ["Every transition is moved up by 0.51 eV, which makes the least direct gap 4.03 eV, as in HSE06. That is also its band gap.", "The transition across r²SCAN+rVV10's least direct gap, at a point near k = (0.45, 0, −0.5), is allowed: its Kane energy 2|p|²/m is 2.08 eV, as a mean over polarisations.", "Some polarisation reaches 1 per μm at 4.03 eV, and at 4.76 eV all of them do, a spread of 0.73 eV. The first polarisation lies at 46° from c and the last at 30° from a, 83° apart.", "Up to 11 eV, the mean ε₂, smoothed by 0.1 eV, has a peak of 6.3 at 6.9 eV.", "Spin–orbit coupling, which is left out, narrows the least direct gap by 0.14 eV, and may move the onsets by as much."]}, "run_times": {"this_property": ["HSE06 single point with band energies (10 atoms, 20 k-points, bands at 8 k-points): 15 s on 16 vCPUs (AMD EPYC).", "r²SCAN+rVV10 single point with independent-particle optics (10 atoms, 60 k-points, 30-point k-mesh for the optics, 98 bands, k·p interpolation between the k-points): 56 s on 4 vCPUs (Intel Xeon).", "r²SCAN+rVV10 single point with independent-particle optics (10 atoms, 60 k-points, 1 k-point for the optics, 25 empty bands): 34 s on 4 vCPUs (Intel Xeon).", "Together these used 10 vCPU-minutes."]}}